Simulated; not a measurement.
{"formula": "Ga(OH)3", "space_group": "R-3", "property": "Bader charges", "method": {"name": "r²SCAN, with Bader's analysis of the density", "program": "our DFT code", "known_error": "In our tests on over 100 crystals, our DFT code's and VASP's mean charges of an element differed by 0.01 e in the median, and by about 0.3 e at most, in perchlorates, where our DFT code's match a calculation with all the electrons."}, "notes": ["A Bader charge is not an oxidation state: in a salt it's usually smaller, and in an alloy it also counts how the atoms share the space.", "Our own script averages the atoms' charges, and gives any maximum of the density on a bond between two like atoms of a non-metal or metalloid to those atoms.", "The remaining notes are on the crystal's structure and ground state.", "The gap in r²SCAN is typically 20 to 30% too narrow, by our tests."], "structure": {"cell": {"a": 10.582, "c": 6.396}, "sites": [["Ga", "3a", 0, 0, 0], ["Ga", "9e", 0.5, 0, 0], ["O", "18f", 0.0168, 0.1622, 0.1773], ["O", "18f", 0.0477, 0.2719, 0.5888], ["H", "18f", 0.0269, 0.6047, 0.6572], ["H", "18f", 0.069, 0.8851, 0.7292]], "relaxed_in": "r²SCAN", "starting_structure": "a calculated one from the Materials Project"}, "values": {"mean_charges_e": {"Ga": 2.05, "O": -1.3, "H": 0.62}, "mean_basin_volumes_Å3": {"Ga": 7.0, "O": 13.3, "H": 1.5}}, "ground_state": {"method": "r²SCAN", "program": "our DFT code", "energy_above_hull_meV_per_atom": 0, "magnetic_order": "none"}, "run_times": {"this_property": ["Our DFT code, r²SCAN single point with Bader charges (28 atoms, 6×6×6 k-mesh): 12 s on 16 vCPUs (Intel Xeon)."]}}